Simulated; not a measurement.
{"formula": "Co13Ir2", "space_group": "P-1", "property": "electric field gradients and quadrupole couplings", "method": {"name": "r²SCAN", "program": "dft", "known_error": "These runs use the DFT code's usual PAW data, as the ground state did."}, "notes": ["The gradients are for atoms at rest. Vzz is the tensor's principal value of largest size. A coupling is the size of eQVzz/h, for the isotope's tabulated quadrupole moment Q (Stone, IAEA, INDC(NDS)-0833, 2021). A site's number counts its element's sites in the structure's order.", "Spin–orbit coupling is left out, which can move the gradients at and beside Ir. In our tests it moved some heavy elements' by next to nothing, and Bi's in Bi₂Se₃ by over half.", "The gradients are those of the magnetic state, whose order, uneven filling of the orbitals or slight distortion can give a site a gradient or an asymmetry that the structure's symmetry forbids. Where it makes a site's atoms differ, the largest is given. An NQR line leaves out the hyperfine field of that order, which would split it.", "The remaining notes are on the crystal's structure and ground state.", "The magnetic orders were compared without spin–orbit coupling, which is strong on Ir, and can change which is lowest.", "r²SCAN can give a metal moments that are too large, or that the real one lacks, and can choose the wrong order."], "values": {"sites": {"Co1": {"Vzz_1e21_V_per_m2": -0.85, "asymmetry": 0.53, "isotope": "59Co", "quadrupole_coupling_size_MHz": 8.67, "highest_NQR_line_MHz": 1.8}, "Co2": {"Vzz_1e21_V_per_m2": -0.42, "asymmetry": 0.33, "isotope": "59Co", "quadrupole_coupling_size_MHz": 4.3, "highest_NQR_line_MHz": 0.911}, "Co3": {"Vzz_1e21_V_per_m2": -1.28, "asymmetry": 0.72, "isotope": "59Co", "quadrupole_coupling_size_MHz": 13.0, "highest_NQR_line_MHz": 2.64}, "Co4": {"Vzz_1e21_V_per_m2": 0.52, "asymmetry": 0.24, "isotope": "59Co", "quadrupole_coupling_size_MHz": 5.24, "highest_NQR_line_MHz": 1.12}, "Co5": {"Vzz_1e21_V_per_m2": -1.89, "asymmetry": 0.15, "isotope": "59Co", "quadrupole_coupling_size_MHz": 19.1, "highest_NQR_line_MHz": 4.09}, "Co6": {"Vzz_1e21_V_per_m2": 1.31, "asymmetry": 0.76, "isotope": "59Co", "quadrupole_coupling_size_MHz": 13.3, "highest_NQR_line_MHz": 2.68}, "Co7": {"Vzz_1e21_V_per_m2": 1.28, "asymmetry": 0.75, "isotope": "59Co", "quadrupole_coupling_size_MHz": 13.0, "highest_NQR_line_MHz": 2.61}, "Ir": {"Vzz_1e21_V_per_m2": -2.87, "asymmetry": 0.32, "Vzz_axis": "along its bonds to Co and Ir", "isotope": "191Ir", "quadrupole_coupling_size_MHz": 56.7, "highest_NQR_line_MHz": 28.8}}}, "structure": {"cell": {"a": 4.383, "b": 5.679, "c": 7.57, "alpha": 72.52, "beta": 73.49, "gamma": 82.7}, "sites": [["Co", "1a", 0, 0, 0], ["Co", "2i", 0.0691, 0.3967, 0.7422], ["Co", "2i", 0.2016, 0.2054, 0.1926], ["Co", "2i", 0.2675, 0.6003, 0.9352], ["Co", "2i", 0.3328, 0.9974, 0.6749], ["Co", "2i", 0.4054, 0.4002, 0.3922], ["Co", "2i", 0.4683, 0.8003, 0.1278], ["Ir", "2i", 0.1371, 0.7946, 0.4647]], "relaxed_in": "r²SCAN", "starting_structure": "a calculated one from the Alexandria database"}, "ground_state": {"method": "r²SCAN", "program": "dft", "energy_above_hull_meV_per_atom": null, "magnetic_order": "ferromagnetic"}, "notes_on_the_results": {"notes": ["By Löwdin's projections in the DFT code, Ir's d orbitals hold 8.13 electrons, and dxy + dx²−y² − (dxz + dyz)/2 − dz² is +0.05, with z along the axis of Vzz. These counts move charge from anions to cations, so they compare only between sites with like neighbours, and to about 0.03 electron. A positive imbalance makes Vzz more positive, but uneven p orbitals, which aren't counted, often outweigh it.", "The gradient at Ir is less sure than the known error says.", "At Co1, Co2, Co3, Co4, Co5, Co6 and Co7, a coarser mesh of k-points may change the gradient by up to a quarter, or by 0.04 × 10²¹ V/m² where it is small.", "The remaining notes are on the crystal's structure and ground state.", "We don't give the energy above the hull, which is in doubt."]}, "run_times": {"this_property": ["r²SCAN single point with electric field gradients (15 atoms, 1,200 k-points, spin-polarised): 3.9 min on 16 vCPUs (Intel Xeon).", "r²SCAN single point with electric field gradients on a coarser k-mesh as a check (15 atoms, 576 k-points, spin-polarised): 3.7 min on 16 vCPUs (Intel Xeon).", "r²SCAN single point (15 atoms, 576 k-points, spin-polarised): 4.3 min on 16 vCPUs (AMD EPYC).", "Together these used 3.2 vCPU-hours."]}}